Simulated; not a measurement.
{"formula": "Cs3SrCr2Br9", "space_group": "P-3m1", "property": "relaxed structure and formation energy", "method": {"name": "r²SCAN+U+rVV10 (U = 1 eV on Cr)", "program": "dft", "known_error": "On oxides and halides with a U in our tests, it missed measured formation enthalpies by 0.03 eV per atom and volumes by 2% on average. Its competing phases and elements may have used any of our builds. Put on one zero, their energies agreed within 0.13 meV per atom in nine of ten, but about one magnetic run in fifty ended in another state."}, "notes": ["A learned potential took the relaxation's first steps, and DFT finished it. No distortion of lower symmetry was looked for, except any that an order of spins or orbitals brings, so the crystal may be unstable against one.", "The hull is built from a list of measured and predicted phases of these elements, in the same method. Most of those were relaxed by a learned potential and then loosely by DFT, which in a few left the potential's cell as it was.", "The energies of the metals with a U, and of O₂, F₂ and Cl₂, each have a shift that is fitted to measured formation enthalpies.", "A label such as Cs1 counts that element's sites, in the structure's order.", "The formation energy is relative to bcc Cs, fcc Sr (ferromagnetic in r²SCAN+rVV10, unlike the real metal; the moments lower that metal by about 8 meV per Sr atom), Cr's fitted energy and solid Br₂.", "Our list of phases has no other structure of this formula, so none was compared.", "r²SCAN+U+rVV10 can choose the wrong magnetic order, or give one to a crystal that really has none."], "caution": "Some of these results are doubtful; see the notes after them.", "values": {"formation_energy_eV_per_atom": -1.696, "energy_above_hull_meV_per_atom": 42, "band_gap_eV": 0.0, "states_at_fermi_level_per_eV_per_atom": 0.08, "unenhanced_sommerfeld_coefficient_mJ_per_K2_per_mol_of_atoms": 0.18, "density_g_per_cm3": 4.39, "volume_Å3_per_atom": 33.04, "magnetic_order": "ferromagnetic", "kind_of_order_is_decided_in_this_method": false, "net_moment_μB_per_formula_unit": 8.0, "dimensions_of_bonding": 3, "is_polar": false, "nearest_neighbours_Å": {"Cr–Br": 2.63, "Sr–Br": 2.94, "Cs–Br": 3.83}, "neighbours": {"Cs1": "12 Br (6 at 3.83 and 6 at 3.87 Å) [CsBr₁₂ cuboctahedron]", "Cs2": "12 Br (3 at 3.85, 6 at 3.87 and 3 at 4.00 Å) [CsBr₁₂ cuboctahedron]", "Sr": "6 Br at 2.94 Å [SrBr₆ octahedron]", "Cr": "6 Br (3 at 2.63 and 3 at 2.66 Å) [CrBr₆ octahedron]", "Br1": "2 Cr at 2.66 Å (180° apart) and 4 Cs (2 at 3.85 and 2 at 3.87 Å)", "Br2": "1 Cr at 2.63 Å, 1 Sr at 2.94 Å and 4 Cs (1 at 3.83, 2 at 3.87 and 1 at 4.00 Å)"}, "lowest_mixture_of_other_formulas": [{"formula": "CsCrBr3", "space_group": "C2/c", "share_of_atoms": 0.667, "formation_energy_eV_per_atom": -1.456, "structure_is_from": "the Materials Project"}, {"formula": "CsSr2Br5", "space_group": "P2_1/c", "share_of_atoms": 0.267, "formation_energy_eV_per_atom": -2.363, "structure_is_by_analogy": true}, {"formula": "CsBr", "space_group": "Pm-3m", "share_of_atoms": 0.067, "formation_energy_eV_per_atom": -2.06, "structure_is_from": "the Materials Project"}], "energy_above_that_mixture_meV_per_atom": 42}, "structure": {"cell": {"a": 7.74, "c": 9.551}, "sites": [["Cs", "1a", 0, 0, 0], ["Cs", "2d", "1/3", "2/3", 0.3281], ["Sr", "1b", 0, 0, 0.5], ["Cr", "2d", "1/3", "2/3", 0.8484], ["Br", "3e", 0.5, 0, 0], ["Br", "6i", 0.1757, 0.8243, 0.6842]], "relaxed_in": "r²SCAN+U+rVV10 (U = 1 eV on Cr)", "before_relaxation": {"source": "a calculated one from the Alexandria database", "space_group": "P-3m1", "cell": {"a": 7.864, "c": 9.708}, "sites": [["Cs", "1a", 0, 0, 0], ["Cs", "2d", "1/3", "2/3", 0.3247], ["Sr", "1b", 0, 0, 0.5], ["Cr", "2d", "1/3", "2/3", 0.8479], ["Br", "3e", 0.5, 0, 0], ["Br", "6i", 0.1763, 0.8237, 0.6855]]}}, "notes_on_the_results": {"notes": ["The states at the Fermi level are averaged over about 0.1 eV. Its bands overlap so little that this average may be what gives it most of them, so they and the Sommerfeld coefficient are only rough.", "Through its 6 Br, Sr shares corners with 6 Cr. Through its 6 Br, Cr shares corners with 3 Sr and 3 Cr (Cr–Br–Cr 180°). That count leaves out Cs.", "The magnetic order is undecided, since the lowest states are too close to rank with confidence.", "The Cr ions lie on a symmetry axis and, by a rough count from the net moment, may have their d level partly filled, and no run started from a Jahn–Teller distortion that alternates from ion to ion. So r²SCAN+U+rVV10 could have missed a gap that needs such a distortion, or an order of the orbitals or charges.", "Occupations of the d shells' natural orbitals, out of 1 for each spin, with U = 1 eV on Cr: Cr, majority 0.99 × 3, 0.67 × 2 and minority 0.12 × 2, 0.04 × 3.", "The electrons with a U may settle in several states, and this is the lowest that a search found in this cell.", "It has no gap, as the valence and conduction bands overlap, by at least 0.05 eV.", "The crystal comes out as a metal with its U, which suits insulators: a U favours moments, and an order of charges or orbitals that would open a gap can be missed."]}, "run_times": {"relaxation_and_ground_state": ["The learned potential PET-OMat, first guess at the structure, which DFT may not use (15 atoms): 12 s on 4 vCPUs (AMD EPYC).", "r²SCAN+U+rVV10 single point, 13 runs (15 atoms, spin-polarised): from 21 s (18 k-points, light settings) to 1.7 min (18 k-points) on 4 vCPUs (Intel Xeon), summing to 13 min.", "r²SCAN+U+rVV10 single point, 12 runs (spin-polarised): from 17 s (30 atoms, 32 k-points, light settings) to 6.2 min (60 atoms, 96 k-points) on 16 vCPUs (Intel Xeon), summing to 14 min.", "r²SCAN+U+rVV10 search for the lowest filling of the orbitals, 2 runs (15 atoms, 9 k-points, spin-polarised, light settings): 39 s to 6.6 min each on 4 vCPUs (Intel Xeon).", "r²SCAN+U+rVV10 relaxation, 2 runs (spin-polarised): 28 s (15 atoms, 100 k-points, 5 steps) and 2.5 min (60 atoms, 25 k-points, 6 steps) on 16 vCPUs (Intel Xeon).", "r²SCAN+U+rVV10 single point (15 atoms, 36 k-points, spin-polarised, light settings): 2.1 min on 4 vCPUs (Intel Xeon).", "r²SCAN+U+rVV10 single point (30 atoms, 32 k-points, spin-polarised, light settings): 51 s on 16 vCPUs (Intel Xeon).", "r²SCAN+U+rVV10 single point with band energies, 3 runs (15 atoms, 384 k-points, spin-polarised): from 40 s (bands at 57 k-points) to 76 s (bands at 84 k-points) on 16 vCPUs (Intel Xeon), summing to 2.7 min.", "Together these used 6.9 vCPU-hours."]}}